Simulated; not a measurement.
{"formula": "InGaO2", "space_group": "R-3m", "property": "electric field gradients and quadrupole couplings", "method": {"name": "r²SCAN", "program": "dft", "known_error": "These runs use's own PAW data, which differ from the ground state's."}, "notes": ["The gradients are for atoms at rest. Vzz is the tensor's principal value of largest size. A coupling is the size of eQVzz/h, for the isotope's tabulated quadrupole moment Q (Stone, IAEA, INDC(NDS)-0833, 2021).", "Spin–orbit coupling is left out, which can move the gradients at and beside In. In our tests it moved some heavy elements' by next to nothing, and Bi's in Bi₂Se₃ by over half."], "caution": "Some of these results are doubtful; see the notes after them.", "structure": {"cell": {"a": 2.988, "c": 19.594}, "sites": [["In", "3a", 0, 0, 0], ["Ga", "3b", 0, 0, 0.5], ["O", "6c", 0, 0, 0.1151]], "relaxed_in": "r²SCAN", "starting_structure": "a calculated one from the Alexandria database"}, "values": {"sites": {"In": {"Vzz_1e21_V_per_m2": 7.82, "asymmetry": 0.0, "isotope": "115In", "quadrupole_coupling_size_MHz": 146, "highest_NQR_line_MHz": 24.3}, "Ga": {"Vzz_1e21_V_per_m2": 3.33, "asymmetry": 0.0, "Vzz_axis": "along c", "isotope": "69Ga", "quadrupole_coupling_size_MHz": 13.8, "highest_NQR_line_MHz": 6.88}, "O": {"Vzz_1e21_V_per_m2": 0.78, "asymmetry": 0.0, "isotope": "17O", "quadrupole_coupling_size_MHz": 0.482, "highest_NQR_line_MHz": 0.145}}}, "ground_state": {"method": "r²SCAN", "program": "dft", "energy_above_hull_meV_per_atom": 49, "magnetic_order": "none"}, "notes_on_the_results": {"notes": ["By Löwdin's projections in the DFT code, Ga's p orbital along the axis of Vzz holds 0.41 electrons, and the two across it 0.43 each on average. These counts move charge from anions to cations, so they compare only between sites with like neighbours, and to about 0.03 electron. In our tests an imbalance of under 0.2 electron followed the gradient poorly.", "At In and O, a coarser mesh of k-points may change the gradient by up to a quarter, or by 0.04 × 10²¹ V/m² where it is small.", "The remaining notes are on the crystal's structure and ground state.", "The ground state's bands, in r²SCAN, touch or overlap only slightly, and that functional can close a real gap."]}, "run_times": {"this_property": ["r²SCAN single point with electric field gradients (4 atoms, 21,600 k-points): 76 s on 4 vCPUs (Intel Xeon).", "r²SCAN single point with electric field gradients on a coarser k-mesh as a check (4 atoms, 10,584 k-points): 20 s on 4 vCPUs (Intel Xeon).", "r²SCAN single point (4 atoms, 800 k-points): 4 s on 4 vCPUs (AMD EPYC).", "Together these used 6.7 vCPU-minutes."]}}